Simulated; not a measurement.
{"formula": "LaZn2Al", "space_group": "Amm2", "property": "plasma frequency and Fermi velocity", "method": {"name": "r²SCAN", "program": "The DFT code and BoltzTraP2 26.3.1", "known_error": "In our tests on 28 metals, its plasma frequencies missed the measured ones by 13% in the median and were mostly too high, most of all in the magnets Fe and FeSn, at 1.7 and 2.6 times the measured."}, "notes": ["BoltzTraP2 interpolated the bands from 548 irreducible k-points. The sums over the Fermi surface are at 300 K, without spin–orbit coupling. The plasma frequency is Drude's, unscreened. All electrons are taken to have one mean free path λ, which isn't calculated. Correlations that make electrons heavier are left out."], "values": {"plasma_frequency_eV": 2.37, "rms_fermi_velocity_1e5_m_per_s": 3.77, "resistivity_times_mean_free_path_1e-16_ohm_m2": 37.6, "lowest_plasma_frequency_eV": 2.19, "highest_plasma_frequency_eV": 2.5, "resistivity_times_mean_free_path_along_best_axis_1e-16_ohm_m2": 34.7, "resistivity_times_mean_free_path_along_worst_axis_1e-16_ohm_m2": 40.2}, "structure": {"cell": {"a": 6.704, "b": 4.669, "c": 10.553}, "sites": [["La", "2a", 0, 0, 0], ["La", "2b", 0.5, 0, 0.2034], ["Zn", "2a", 0, 0, 0.3011], ["Zn", "2b", 0.5, 0, 0.899], ["Zn", "4c", 0.3127, 0, 0.4817], ["Al", "4c", 0.1941, 0, 0.7184]], "relaxed_in": "r²SCAN", "starting_structure": "a calculated one from the Alexandria database"}, "ground_state": {"method": "r²SCAN", "program": "dft", "energy_above_hull_meV_per_atom": 73, "magnetic_order": "none"}, "notes_on_the_results": {"notes": ["The plasma frequency is 2.50 eV along c, 2.40 along b and 2.19 along a, with a root mean square of 2.37. On their own k-mesh, these sums have 0.31 states per eV and atom at the Fermi level.", "The resistivity times λ is 34.7 × 10⁻¹⁶ Ω m² along c, 38.3 along b and 40.2 along a, with a harmonic mean of 37.6.", "The remaining notes are on the crystal's structure and ground state.", "Another structure of this formula, one from Alexandria in space group Cmcm, lies 36 meV per atom below the crystal."]}, "run_times": {"this_property": ["r²SCAN single point with band energies (8 atoms, 300 k-points, bands at 90 k-points): 24 s on 4 vCPUs (Intel Xeon).", "r²SCAN single point with band energies, 4 runs (8 atoms, 300 k-points): from 20 s (bands at 240 k-points) to 32 s (bands at 548 k-points) on 16 vCPUs (Intel Xeon), summing to 1.8 min.", "BoltzTraP2, band interpolation and Boltzmann transport, 3 runs (8 atoms, 4 bands): from 5 s (90 irreducible k-points) to 8 s (548 irreducible k-points) on 4 vCPUs (AMD EPYC), summing to 20 s.", "Together these used 32 vCPU-minutes."]}}